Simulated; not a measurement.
{"material": "amorphous B₀.₉P₀.₁O₁.₆ on 4H-SiC", "family": "amorphous insulators on GaN and silicon carbide", "design": {"channel": "4H-SiC", "host": "B", "guest": "P", "share": 0.1, "nitrogen": 0}, "what": "one periodic stack of amorphous B₀.₉P₀.₁O₁.₆ and 4H-SiC(0001), with two interfaces", "formula": "B41C120H24O86P5Si120", "method": "Quenched from the melt with the learned potential PET-MAD, and partly relaxed in r²SCAN with the channel's inner planes held. The barriers use this stack's line-up, HSE06 edges for the channel, and dielectric-dependent PBE0 edges for the vibrating glass. The channel is two mirrored halves, whose backs are capped with hydrogen and face each other across a gap.", "check_against_measurements": {"summary": "Barriers for holes were compared with 18 photoemission values from three groups, mostly of simple oxides on GaN. A change of insulator within one group's values was 0.63 eV off, against 1.03 eV for predicting no change, but among the metal oxides alone it was hardly better than predicting no change. Barriers for electrons failed the same check (1.6 eV off, no better than no change), and oxynitrides, the interface's own dipole and the other properties are unchecked.", "properties": {"barrier for holes": {"bar": "missed, with an error in a change of 0.63 eV, where 0.5 was allowed and predicting no change gives 1.03", "least_change_taken_as_resolved": "0.65 eV"}}, "failed": {"barrier for electrons": "an error in a change of 1.63 eV, against a bar of 0.50 and 1.60 for predicting no change"}}, "known_limit": "Against 12 measured cases on GaN and SiC, ten of this method's conduction edges were within about 0.8 eV, as often high as low. MgO's was about 3 eV too low, and that of an oxide of Al and Ti 1.5 eV too high. So a change in the barrier for electrons between insulators was no better than predicting none.", "caveats": ["By our own rule, a cell is partly crystallised if its cations' strongest Bragg peak is over half a perfect crystal's. Glassy ones have 0.15 to 0.4 of it, and some lie between.", "The hybrid's gaps of these glasses can miss those of real films by about 2 eV either way. Silica's is 9.9 eV against a measured 8.9 (Afanas'ev and Stesmans, 2000), and MgO's barriers on GaN are 2.3 eV for holes and 0.1 for electrons, against a measured 1.2 and 2.8 (Supardan and colleagues, 2019)."], "quench_ps": 13.8, "partly_crystallised": false, "strongest_bragg_peak_of_the_cations": 0.175, "barriers_ev": {"electrons": 3.282, "holes": 4.093}, "r2scan_gap_at_one_k_point_ev": 2.836, "largest_force_left_ev_angstrom": 0.634, "structure_from_learned_potential": {"lattice_angstrom": [[9.228, 5.328, 0.0], [-9.228, 5.328, 0.0], [0.0, 0.0, 48.157]], "sites_fractional": [["Si", 0.0051, 0.5051, 0.5678], ["Si", 0.1664, 0.8324, 0.5686], ["Si", 0.998, 0.0023, 0.5702], ["Si", 0.1694, 0.3322, 0.569], ["Si", 0.3307, 0.6696, 0.5678], ["Si", 0.3293, 0.171, 0.5692], ["Si", 0.4987, 0.5058, 0.5684], ["Si", 0.6646, 0.8363, 0.5691], ["Si", 0.5051, 0.0087, 0.5697], ["Si", 0.6671, 0.3421, 0.5674], ["Si", 0.8317, 0.6675, 0.5681], ["Si", 0.8283, 0.1681, 0.5691], ["C", 0.1669, 0.6695, 0.5535], ["C", 0.3339, 0.0037, 0.5578], ["C", 0.1636, 0.1655, 0.5551], ["C", 0.3319, 0.5029, 0.5556], ["C", 0.4989, 0.8379, 0.5563], ["C", 0.4985, 0.337, 0.5559], ["C", 0.6675, 0.6706, 0.5557], ["C", 0.8317, 0.0027, 0.5565], ["C", 0.6667, 0.174, 0.5553], ["C", 0.836, 0.5037, 0.5555], ["C", 0.9992, 0.8347, 0.557], ["C", 0.0003, 0.3336, 0.5575], ["Si", 0.1667, 0.6671, 0.5157], ["Si", 0.3335, 0.0006, 0.5174], ["Si", 0.1658, 0.1661, 0.5166], ["Si", 0.3329, 0.5004, 0.5166], ["Si", 0.4997, 0.8343, 0.5169], ["Si", 0.4994, 0.3337, 0.5167], ["Si", 0.6668, 0.6676, 0.5166], ["Si", 0.8333, 0.0006, 0.5171], ["Si", 0.6665, 0.1678, 0.5165], ["Si", 0.8341, 0.5007, 0.5163], ["Si", 0.9998, 0.8336, 0.5171], ["Si", 0.0002, 0.3331, 0.5172], ["C", 0.1667, 0.5, 0.5038], ["C", 0.3333, 0.8333, 0.5038], ["C", 0.1667, 1.0, 0.5038], ["C", 0.3333, 0.3333, 0.5038], ["C", 0.5, 0.6667, 0.5038], ["C", 0.5, 0.1667, 0.5038], ["C", 0.6667, 0.5, 0.5038], ["C", 0.8333, 0.8333, 0.5038], ["C", 0.6667, 1.0, 0.5038], ["C", 0.8333, 0.3333, 0.5038], ["C", 0.0, 0.6667, 0.5038], ["C", 0.0, 0.1667, 0.5038], ["Si", 0.1667, 0.5, 0.4645], ["Si", 0.3333, 0.8333, 0.4645], ["Si", 0.1667, 1.0, 0.4645], ["Si", 0.3333, 0.3333, 0.4645], ["Si", 0.5, 0.6667, 0.4645], ["Si", 0.5, 0.1667, 0.4645], ["Si", 0.6667, 0.5, 0.4645], ["Si", 0.8333, 0.8333, 0.4645], ["Si", 0.6667, 1.0, 0.4645], ["Si", 0.8333, 0.3333, 0.4645], ["Si", 0.0, 0.6667, 0.4645], ["Si", 0.0, 0.1667, 0.4645], ["C", 0.1667, 0.6667, 0.4514], ["C", 0.3333, 0.0, 0.4514], ["C", 0.1667, 0.1667, 0.4514], ["C", 0.3333, 0.5, 0.4514], ["C", 0.5, 0.8333, 0.4514], ["C", 0.5, 0.3333, 0.4514], ["C", 0.6667, 0.6667, 0.4514], ["C", 0.8333, 0.0, 0.4514], ["C", 0.6667, 0.1667, 0.4514], ["C", 0.8333, 0.5, 0.4514], ["C", 0.0, 0.8333, 0.4514], ["C", 0.0, 0.3333, 0.4514], ["Si", 0.1667, 0.6667, 0.4122], ["Si", 0.3333, 0.0, 0.4122], ["Si", 0.1667, 0.1667, 0.4122], ["Si", 0.3333, 0.5, 0.4122], ["Si", 0.5, 0.8333, 0.4122], ["Si", 0.5, 0.3333, 0.4122], ["Si", 0.6667, 0.6667, 0.4122], ["Si", 0.8333, 0.0, 0.4122], ["Si", 0.6667, 0.1667, 0.4122], ["Si", 0.8333, 0.5, 0.4122], ["Si", 0.0, 0.8333, 0.4122], ["Si", 0.0, 0.3333, 0.4122], ["C", 1.0, 0.5, 0.3992], ["C", 0.1667, 0.8333, 0.3992], ["C", 0.0, 0.0, 0.3992], ["C", 0.1667, 0.3333, 0.3992], ["C", 0.3333, 0.6667, 0.3992], ["C", 0.3333, 0.1667, 0.3992], ["C", 0.5, 0.5, 0.3992], ["C", 0.6667, 0.8333, 0.3992], ["C", 0.5, 1.0, 0.3992], ["C", 0.6667, 0.3333, 0.3992], ["C", 0.8333, 0.6667, 0.3992], ["C", 0.8333, 0.1667, 0.3992], ["Si", 1.0, 0.5, 0.3599], ["Si", 0.1667, 0.8333, 0.3599], ["Si", 0.0, 0.0, 0.3599], ["Si", 0.1667, 0.3333, 0.3599], ["Si", 0.3333, 0.6667, 0.3599], ["Si", 0.3333, 0.1667, 0.3599], ["Si", 0.5, 0.5, 0.3599], ["Si", 0.6667, 0.8333, 0.3599], ["Si", 0.5, 1.0, 0.3599], ["Si", 0.6667, 0.3333, 0.3599], ["Si", 0.8333, 0.6667, 0.3599], ["Si", 0.8333, 0.1667, 0.3599], ["C", 0.1667, 0.6667, 0.3468], ["C", 0.3333, 0.0, 0.3468], ["C", 0.1667, 0.1667, 0.3468], ["C", 0.3333, 0.5, 0.3468], ["C", 0.5, 0.8333, 0.3468], ["C", 0.5, 0.3333, 0.3468], ["C", 0.6667, 0.6667, 0.3468], ["C", 0.8333, 0.0, 0.3468], ["C", 0.6667, 0.1667, 0.3468], ["C", 0.8333, 0.5, 0.3468], ["C", 0.0, 0.8333, 0.3468], ["C", 0.0, 0.3333, 0.3468], ["H", 0.1667, 0.6667, 0.3246], ["H", 0.3333, 0.0, 0.3246], ["H", 0.1667, 0.1667, 0.3246], ["H", 0.3333, 0.5, 0.3246], ["H", 0.5, 0.8333, 0.3246], ["H", 0.5, 0.3333, 0.3246], ["H", 0.6667, 0.6667, 0.3246], ["H", 0.8333, 0.0, 0.3246], ["H", 0.6667, 0.1667, 0.3246], ["H", 0.8333, 0.5, 0.3246], ["H", 0.0, 0.8333, 0.3246], ["H", 0.0, 0.3333, 0.3246], ["Si", 0.9955, 0.4982, 0.9999], ["Si", 0.1708, 0.8349, 0.0003], ["Si", 0.0021, 0.9975, 0.9996], ["Si", 0.1701, 0.337, 1.0], ["Si", 0.3327, 0.6629, 0.0002], ["Si", 0.3347, 0.1695, 0.9997], ["Si", 0.4974, 0.5018, 1.0], ["Si", 0.6673, 0.8394, 0.9994], ["Si", 0.4917, 0.9974, 0.9999], ["Si", 0.6732, 0.3386, 0.9988], ["Si", 0.8334, 0.6689, 0.0015], ["Si", 0.8329, 0.1626, 0.9993], ["C", 0.1658, 0.6647, 0.0121], ["C", 0.332, 0.0026, 0.0141], ["C", 0.1662, 0.1674, 0.0122], ["C", 0.3332, 0.4997, 0.015], ["C", 0.4984, 0.8336, 0.0124], ["C", 0.5039, 0.3363, 0.0117], ["C", 0.6652, 0.67, 0.0122], ["C", 0.8357, 0.9996, 0.013], ["C", 0.6654, 0.1656, 0.0112], ["C", 0.8335, 0.5018, 0.0141], ["C", 0.0029, 0.8335, 0.0132], ["C", 0.9987, 0.3317, 0.0118], ["Si", 0.1664, 0.6661, 0.052], ["Si", 0.3331, 0.0007, 0.0526], ["Si", 0.1665, 0.1668, 0.0519], ["Si", 0.3333, 0.4999, 0.053], ["Si", 0.4997, 0.8331, 0.052], ["Si", 0.5009, 0.334, 0.0517], ["Si", 0.6658, 0.6674, 0.052], ["Si", 0.8338, 0.9999, 0.0522], ["Si", 0.6663, 0.1666, 0.0516], ["Si", 0.8332, 0.5002, 0.0527], ["Si", 0.0009, 0.8336, 0.0524], ["Si", 0.9998, 0.3329, 0.0518], ["C", 0.1667, 0.5, 0.0652], ["C", 0.3333, 0.8333, 0.0652], ["C", 0.1667, 1.0, 0.0652], ["C", 0.3333, 0.3333, 0.0652], ["C", 0.5, 0.6667, 0.0652], ["C", 0.5, 0.1667, 0.0652], ["C", 0.6667, 0.5, 0.0652], ["C", 0.8333, 0.8333, 0.0652], ["C", 0.6667, 1.0, 0.0652], ["C", 0.8333, 0.3333, 0.0652], ["C", 0.0, 0.6667, 0.0652], ["C", 0.0, 0.1667, 0.0652], ["Si", 0.1667, 0.5, 0.1046], ["Si", 0.3333, 0.8333, 0.1046], ["Si", 0.1667, 1.0, 0.1046], ["Si", 0.3333, 0.3333, 0.1046], ["Si", 0.5, 0.6667, 0.1046], ["Si", 0.5, 0.1667, 0.1046], ["Si", 0.6667, 0.5, 0.1046], ["Si", 0.8333, 0.8333, 0.1046], ["Si", 0.6667, 1.0, 0.1046], ["Si", 0.8333, 0.3333, 0.1046], ["Si", 0.0, 0.6667, 0.1046], ["Si", 0.0, 0.1667, 0.1046], ["C", 0.1667, 0.6667, 0.1177], ["C", 0.3333, 0.0, 0.1177], ["C", 0.1667, 0.1667, 0.1177], ["C", 0.3333, 0.5, 0.1177], ["C", 0.5, 0.8333, 0.1177], ["C", 0.5, 0.3333, 0.1177], ["C", 0.6667, 0.6667, 0.1177], ["C", 0.8333, 0.0, 0.1177], ["C", 0.6667, 0.1667, 0.1177], ["C", 0.8333, 0.5, 0.1177], ["C", 0.0, 0.8333, 0.1177], ["C", 0.0, 0.3333, 0.1177], ["Si", 0.1667, 0.6667, 0.1569], ["Si", 0.3333, 0.0, 0.1569], ["Si", 0.1667, 0.1667, 0.1569], ["Si", 0.3333, 0.5, 0.1569], ["Si", 0.5, 0.8333, 0.1569], ["Si", 0.5, 0.3333, 0.1569], ["Si", 0.6667, 0.6667, 0.1569], ["Si", 0.8333, 0.0, 0.1569], ["Si", 0.6667, 0.1667, 0.1569], ["Si", 0.8333, 0.5, 0.1569], ["Si", 0.0, 0.8333, 0.1569], ["Si", 0.0, 0.3333, 0.1569], ["C", 1.0, 0.5, 0.1698], ["C", 0.1667, 0.8333, 0.1698], ["C", 0.0, 0.0, 0.1698], ["C", 0.1667, 0.3333, 0.1698], ["C", 0.3333, 0.6667, 0.1698], ["C", 0.3333, 0.1667, 0.1698], ["C", 0.5, 0.5, 0.1698], ["C", 0.6667, 0.8333, 0.1698], ["C", 0.5, 1.0, 0.1698], ["C", 0.6667, 0.3333, 0.1698], ["C", 0.8333, 0.6667, 0.1698], ["C", 0.8333, 0.1667, 0.1698], ["Si", 1.0, 0.5, 0.2091], ["Si", 0.1667, 0.8333, 0.2091], ["Si", 0.0, 0.0, 0.2091], ["Si", 0.1667, 0.3333, 0.2091], ["Si", 0.3333, 0.6667, 0.2091], ["Si", 0.3333, 0.1667, 0.2091], ["Si", 0.5, 0.5, 0.2091], ["Si", 0.6667, 0.8333, 0.2091], ["Si", 0.5, 1.0, 0.2091], ["Si", 0.6667, 0.3333, 0.2091], ["Si", 0.8333, 0.6667, 0.2091], ["Si", 0.8333, 0.1667, 0.2091], ["C", 0.1667, 0.6667, 0.2222], ["C", 0.3333, 0.0, 0.2222], ["C", 0.1667, 0.1667, 0.2222], ["C", 0.3333, 0.5, 0.2222], ["C", 0.5, 0.8333, 0.2222], ["C", 0.5, 0.3333, 0.2222], ["C", 0.6667, 0.6667, 0.2222], ["C", 0.8333, 0.0, 0.2222], ["C", 0.6667, 0.1667, 0.2222], ["C", 0.8333, 0.5, 0.2222], ["C", 0.0, 0.8333, 0.2222], ["C", 0.0, 0.3333, 0.2222], ["H", 0.1667, 0.6667, 0.2445], ["H", 0.3333, 0.0, 0.2445], ["H", 0.1667, 0.1667, 0.2445], ["H", 0.3333, 0.5, 0.2445], ["H", 0.5, 0.8333, 0.2445], ["H", 0.5, 0.3333, 0.2445], ["H", 0.6667, 0.6667, 0.2445], ["H", 0.8333, 0.0, 0.2445], ["H", 0.6667, 0.1667, 0.2445], ["H", 0.8333, 0.5, 0.2445], ["H", 0.0, 0.8333, 0.2445], ["H", 0.0, 0.3333, 0.2445], ["O", 0.0379, 0.5382, 0.6015], ["O", 0.1748, 0.1848, 0.8809], ["P", 0.695, 0.4715, 0.8324], ["B", 0.6031, 0.1588, 0.664], ["O", 0.2059, 0.798, 0.8733], ["O", 0.9928, 0.1185, 0.6445], ["O", 0.6485, 0.7055, 0.7019], ["O", 0.8483, 0.5053, 0.6418], ["B", 0.9707, 0.1789, 0.753], ["O", 0.1567, 0.5304, 0.7739], ["O", 0.92, 0.6507, 0.7763], ["O", 0.862, 0.4875, 0.691], ["B", 0.9129, 0.6994, 0.8026], ["O", 0.864, 0.9889, 0.9288], ["B", 0.5061, 0.9029, 0.658], ["O", 0.0054, 0.9842, 0.9658], ["O", 0.0381, 0.6979, 0.6674], ["O", 0.3324, 0.6313, 0.9664], ["P", 0.7341, 0.5078, 0.6218], ["O", 0.2987, 0.6403, 0.8932], ["O", 0.2889, 0.2305, 0.8367], ["O", 0.4651, 0.505, 0.9663], ["O", 0.1666, 0.7972, 0.6022], ["O", 0.2577, 0.3669, 0.7087], ["O", 0.848, 0.5896, 0.8221], ["B", 0.0877, 0.3972, 0.787], ["O", 0.2221, 0.4649, 0.8566], ["B", 0.1746, 0.0746, 0.6987], ["O", 0.9575, 0.8371, 0.8092], ["O", 0.6477, 0.8355, 0.6022], ["O", 0.8281, 0.6764, 0.9682], ["B", 0.067, 0.9691, 0.8186], ["O", 0.7067, 0.3659, 0.9649], ["O", 0.0503, 0.9185, 0.6456], ["O", 0.6239, 0.5071, 0.6413], ["O", 0.2762, 0.5251, 0.6731], ["O", 0.6828, 0.1995, 0.6405], ["O", 0.1093, 0.3828, 0.8141], ["B", 0.7914, 0.797, 0.7051], ["B", 0.6935, 0.8691, 0.6291], ["O", 0.6974, 0.3973, 0.7264], ["B", 0.5756, 0.5823, 0.864], ["O", 0.632, 0.9288, 0.6459], ["O", 0.0201, 0.4375, 0.7171], ["B", 0.3259, 0.9469, 0.9541], ["O", 0.2239, 0.7898, 0.7848], ["P", 0.0316, 0.8412, 0.6725], ["O", 0.6255, 0.2648, 0.6835], ["B", 0.1741, 0.146, 0.8541], ["O", 0.5786, 0.4812, 0.8151], ["B", 0.3407, 0.3095, 0.7172], ["P", 0.7446, 0.0075, 0.9445], ["O", 0.7994, 0.1642, 0.6027], ["B", 0.4797, 0.6402, 0.7703], ["O", 0.1564, 0.9355, 0.6927], ["B", 0.7123, 0.3723, 0.6999], ["O", 0.998, 0.0003, 0.6032], ["O", 0.2039, 0.3718, 0.9663], ["B", 0.314, 0.5071, 0.699], ["B", 0.2511, 0.7226, 0.8833], ["O", 0.3616, 0.3611, 0.6383], ["O", 0.5023, 0.5167, 0.6013], ["B", 0.9584, 0.9807, 0.6321], ["O", 0.5377, 0.0421, 0.6033], ["B", 0.9138, 0.5643, 0.6661], ["P", 0.2661, 0.6805, 0.7888], ["B", 0.9506, 0.9413, 0.7448], ["O", 0.4349, 0.5149, 0.783], ["B", 0.9812, 0.2968, 0.7078], ["O", 0.5871, 0.6943, 0.7498], ["O", 0.4166, 0.7252, 0.7749], ["B", 0.0176, 0.1633, 0.6708], ["B", 0.1678, 0.6683, 0.6044], ["O", 0.019, 0.8636, 0.7481], ["B", 0.3148, 0.5289, 0.8796], ["O", 0.1953, 0.8485, 0.9664], ["O", 0.4795, 0.6143, 0.867], ["O", 0.9874, 0.2689, 0.6804], ["O", 0.6478, 0.0214, 0.9254], ["O", 0.9894, 0.0643, 0.7594], ["B", 0.2043, 0.496, 0.8308], ["O", 0.9292, 0.8092, 0.9278], ["O", 0.3231, 0.2414, 0.9206], ["B", 0.2884, 0.2895, 0.6151], ["O", 0.4559, 0.9818, 0.9666], ["O", 0.4073, 0.6227, 0.7147], ["B", 0.2861, 0.1886, 0.8094], ["O", 0.0718, 0.1008, 0.6891], ["O", 0.3221, 0.1917, 0.6027], ["O", 0.3808, 0.2746, 0.7901], ["O", 0.0581, 0.0196, 0.8442], ["O", 0.5013, 0.0197, 0.6694], ["O", 0.4777, 0.3981, 0.7257], ["B", 0.9712, 0.5294, 0.7172], ["B", 0.4957, 0.4204, 0.7889], ["B", 0.8401, 0.4629, 0.9537], ["O", 0.6787, 0.5537, 0.8609], ["O", 0.6789, 0.3738, 0.6025], ["O", 0.3166, 0.4296, 0.8988], ["O", 0.9942, 0.2804, 0.7719], ["B", 0.4803, 0.5006, 0.6314], ["O", 0.8798, 0.7769, 0.6859], ["B", 0.384, 0.6394, 0.6582], ["O", 0.9994, 0.6478, 0.7304], ["B", 0.2708, 0.2859, 0.8991], ["O", 0.9673, 0.4878, 0.9662], ["O", 0.8295, 0.1427, 0.9651], ["B", 0.5472, 0.6739, 0.723], ["B", 0.6713, 0.1281, 0.6161], ["O", 0.4819, 0.6248, 0.643], ["O", 0.2973, 0.6686, 0.6016], ["O", 0.8446, 0.8991, 0.7248], ["O", 0.8133, 0.8705, 0.6378], ["B", 0.936, 0.9261, 0.9412], ["O", 0.179, 0.0523, 0.8012], ["O", 0.684, 0.3339, 0.8392], ["B", 0.985, 0.7245, 0.7531], ["O", 0.1933, 0.3252, 0.6023], ["O", 0.3371, 0.1779, 0.9664], ["O", 0.8558, 0.552, 0.9313], ["B", 0.3337, 0.502, 0.9635], ["O", 0.2912, 0.1639, 0.7139], ["B", 0.5866, 0.4015, 0.7418], ["B", 0.8755, 0.6804, 0.9414], ["O", 0.9293, 0.1879, 0.7263], ["O", 0.3232, 0.0206, 0.931], ["O", 0.6762, 0.8693, 0.9652], ["O", 0.3881, 0.77, 0.6608], ["O", 0.603, 0.4283, 0.7684], ["O", 0.2758, 0.6361, 0.8196], ["B", 0.3261, 0.1464, 0.9382], ["O", 0.8163, 0.6438, 0.6032]]}, "structure_after_r2scan": {"lattice_angstrom": [[9.228, 5.328, 0.0], [-9.228, 5.328, 0.0], [0.0, 0.0, 48.157]], "sites_fractional": [["Si", 0.0046, 0.5025, 0.5679], ["Si", 0.1668, 0.8305, 0.5688], ["Si", 0.998, 0.9979, 0.5703], ["Si", 0.1686, 0.3296, 0.5693], ["Si", 0.3313, 0.6667, 0.5681], ["Si", 0.3288, 0.1683, 0.5692], ["Si", 0.4982, 0.5028, 0.5687], ["Si", 0.6658, 0.8336, 0.5695], ["Si", 0.5045, 0.0058, 0.5698], ["Si", 0.6658, 0.3377, 0.5668], ["Si", 0.8306, 0.6634, 0.5682], ["Si", 0.8284, 0.1656, 0.5693], ["C", 0.1674, 0.6675, 0.5536], ["C", 0.3339, 0.0017, 0.5579], ["C", 0.1626, 0.1628, 0.5553], ["C", 0.3317, 0.5003, 0.5558], ["C", 0.4998, 0.8354, 0.5568], ["C", 0.4978, 0.3344, 0.5558], ["C", 0.6668, 0.6679, 0.556], ["C", 0.8324, 0.0006, 0.5568], ["C", 0.6664, 0.1707, 0.5553], ["C", 0.8355, 0.5005, 0.5554], ["C", 0.9988, 0.8312, 0.5571], ["C", 0.9998, 0.3314, 0.5576], ["Si", 0.1668, 0.6668, 0.5158], ["Si", 0.3335, 0.0002, 0.5174], ["Si", 0.1655, 0.1657, 0.5167], ["Si", 0.3328, 0.5, 0.5168], ["Si", 0.4997, 0.8337, 0.5171], ["Si", 0.4991, 0.3332, 0.5167], ["Si", 0.6667, 0.6671, 0.5168], ["Si", 0.8334, 0.0002, 0.5173], ["Si", 0.6664, 0.1672, 0.5164], ["Si", 0.8342, 0.5003, 0.5163], ["Si", 0.9997, 0.8328, 0.5172], ["Si", 0.0001, 0.3326, 0.5173], ["C", 0.1667, 0.5, 0.5038], ["C", 0.3333, 0.8333, 0.5038], ["C", 0.1667, 1.0, 0.5038], ["C", 0.3333, 0.3333, 0.5038], ["C", 0.5, 0.6667, 0.5038], ["C", 0.5, 0.1667, 0.5038], ["C", 0.6667, 0.5, 0.5038], ["C", 0.8333, 0.8333, 0.5038], ["C", 0.6667, 1.0, 0.5038], ["C", 0.8333, 0.3333, 0.5038], ["C", 0.0, 0.6667, 0.5038], ["C", 0.0, 0.1667, 0.5038], ["Si", 0.1667, 0.5, 0.4645], ["Si", 0.3333, 0.8333, 0.4645], ["Si", 0.1667, 1.0, 0.4645], ["Si", 0.3333, 0.3333, 0.4645], ["Si", 0.5, 0.6667, 0.4645], ["Si", 0.5, 0.1667, 0.4645], ["Si", 0.6667, 0.5, 0.4645], ["Si", 0.8333, 0.8333, 0.4645], ["Si", 0.6667, 1.0, 0.4645], ["Si", 0.8333, 0.3333, 0.4645], ["Si", 0.0, 0.6667, 0.4645], ["Si", 0.0, 0.1667, 0.4645], ["C", 0.1667, 0.6667, 0.4514], ["C", 0.3333, 0.0, 0.4514], ["C", 0.1667, 0.1667, 0.4514], ["C", 0.3333, 0.5, 0.4514], ["C", 0.5, 0.8333, 0.4514], ["C", 0.5, 0.3333, 0.4514], ["C", 0.6667, 0.6667, 0.4514], ["C", 0.8333, 0.0, 0.4514], ["C", 0.6667, 0.1667, 0.4514], ["C", 0.8333, 0.5, 0.4514], ["C", 0.0, 0.8333, 0.4514], ["C", 0.0, 0.3333, 0.4514], ["Si", 0.1667, 0.6667, 0.4122], ["Si", 0.3333, 0.0, 0.4122], ["Si", 0.1667, 0.1667, 0.4122], ["Si", 0.3333, 0.5, 0.4122], ["Si", 0.5, 0.8333, 0.4122], ["Si", 0.5, 0.3333, 0.4122], ["Si", 0.6667, 0.6667, 0.4122], ["Si", 0.8333, 0.0, 0.4122], ["Si", 0.6667, 0.1667, 0.4122], ["Si", 0.8333, 0.5, 0.4122], ["Si", 0.0, 0.8333, 0.4122], ["Si", 0.0, 0.3333, 0.4122], ["C", 1.0, 0.5, 0.3992], ["C", 0.1667, 0.8333, 0.3992], ["C", 0.0, 0.0, 0.3992], ["C", 0.1667, 0.3333, 0.3992], ["C", 0.3333, 0.6667, 0.3992], ["C", 0.3333, 0.1667, 0.3992], ["C", 0.5, 0.5, 0.3992], ["C", 0.6667, 0.8333, 0.3992], ["C", 0.5, 1.0, 0.3992], ["C", 0.6667, 0.3333, 0.3992], ["C", 0.8333, 0.6667, 0.3992], ["C", 0.8333, 0.1667, 0.3992], ["Si", 1.0, 0.5, 0.3599], ["Si", 0.1667, 0.8333, 0.3599], ["Si", 0.0, 0.0, 0.3599], ["Si", 0.1667, 0.3333, 0.3599], ["Si", 0.3333, 0.6667, 0.3599], ["Si", 0.3333, 0.1667, 0.3599], ["Si", 0.5, 0.5, 0.3599], ["Si", 0.6667, 0.8333, 0.3599], ["Si", 0.5, 1.0, 0.3599], ["Si", 0.6667, 0.3333, 0.3599], ["Si", 0.8333, 0.6667, 0.3599], ["Si", 0.8333, 0.1667, 0.3599], ["C", 0.1667, 0.6667, 0.3468], ["C", 0.3333, 0.0, 0.3468], ["C", 0.1667, 0.1667, 0.3468], ["C", 0.3333, 0.5, 0.3468], ["C", 0.5, 0.8333, 0.3468], ["C", 0.5, 0.3333, 0.3468], ["C", 0.6667, 0.6667, 0.3468], ["C", 0.8333, 0.0, 0.3468], ["C", 0.6667, 0.1667, 0.3468], ["C", 0.8333, 0.5, 0.3468], ["C", 0.0, 0.8333, 0.3468], ["C", 0.0, 0.3333, 0.3468], ["H", 0.1667, 0.6667, 0.3246], ["H", 0.3333, 0.0, 0.3246], ["H", 0.1667, 0.1667, 0.3246], ["H", 0.3333, 0.5, 0.3246], ["H", 0.5, 0.8333, 0.3246], ["H", 0.5, 0.3333, 0.3246], ["H", 0.6667, 0.6667, 0.3246], ["H", 0.8333, 0.0, 0.3246], ["H", 0.6667, 0.1667, 0.3246], ["H", 0.8333, 0.5, 0.3246], ["H", 0.0, 0.8333, 0.3246], ["H", 0.0, 0.3333, 0.3246], ["Si", 0.9952, 0.4976, 0.9999], ["Si", 0.1707, 0.8347, 0.0003], ["Si", 0.0019, 0.9972, 0.9998], ["Si", 0.1695, 0.336, 0.0001], ["Si", 0.3326, 0.6627, 0.0002], ["Si", 0.3346, 0.1688, 0.0002], ["Si", 0.4975, 0.5012, 0.0002], ["Si", 0.6675, 0.8382, 0.9998], ["Si", 0.4918, 0.9969, 0.0003], ["Si", 0.6726, 0.3377, 0.9991], ["Si", 0.8329, 0.6684, 0.0016], ["Si", 0.8317, 0.1613, 0.9993], ["C", 0.1656, 0.6643, 0.0121], ["C", 0.3319, 0.0021, 0.0144], ["C", 0.1661, 0.167, 0.0123], ["C", 0.3329, 0.4993, 0.0151], ["C", 0.4985, 0.833, 0.0125], ["C", 0.5038, 0.3358, 0.0119], ["C", 0.6651, 0.6692, 0.0125], ["C", 0.8356, 0.9993, 0.0132], ["C", 0.6652, 0.1651, 0.0114], ["C", 0.8334, 0.5017, 0.0141], ["C", 0.0026, 0.8329, 0.0132], ["C", 0.9981, 0.3308, 0.0117], ["Si", 0.1662, 0.6659, 0.0519], ["Si", 0.3329, 0.0005, 0.0527], ["Si", 0.1664, 0.1667, 0.0519], ["Si", 0.3332, 0.4998, 0.053], ["Si", 0.4995, 0.8328, 0.052], ["Si", 0.5011, 0.334, 0.0518], ["Si", 0.6657, 0.6671, 0.0521], ["Si", 0.8339, 0.9998, 0.0522], ["Si", 0.6661, 0.1663, 0.0516], ["Si", 0.8332, 0.5002, 0.0526], ["Si", 0.001, 0.8334, 0.0523], ["Si", 0.9996, 0.3326, 0.0517], ["C", 0.1667, 0.5, 0.0652], ["C", 0.3333, 0.8333, 0.0652], ["C", 0.1667, 1.0, 0.0652], ["C", 0.3333, 0.3333, 0.0652], ["C", 0.5, 0.6667, 0.0652], ["C", 0.5, 0.1667, 0.0652], ["C", 0.6667, 0.5, 0.0652], ["C", 0.8333, 0.8333, 0.0652], ["C", 0.6667, 1.0, 0.0652], ["C", 0.8333, 0.3333, 0.0652], ["C", 0.0, 0.6667, 0.0652], ["C", 0.0, 0.1667, 0.0652], ["Si", 0.1667, 0.5, 0.1046], ["Si", 0.3333, 0.8333, 0.1046], ["Si", 0.1667, 1.0, 0.1046], ["Si", 0.3333, 0.3333, 0.1046], ["Si", 0.5, 0.6667, 0.1046], ["Si", 0.5, 0.1667, 0.1046], ["Si", 0.6667, 0.5, 0.1046], ["Si", 0.8333, 0.8333, 0.1046], ["Si", 0.6667, 1.0, 0.1046], ["Si", 0.8333, 0.3333, 0.1046], ["Si", 0.0, 0.6667, 0.1046], ["Si", 0.0, 0.1667, 0.1046], ["C", 0.1667, 0.6667, 0.1177], ["C", 0.3333, 0.0, 0.1177], ["C", 0.1667, 0.1667, 0.1177], ["C", 0.3333, 0.5, 0.1177], ["C", 0.5, 0.8333, 0.1177], ["C", 0.5, 0.3333, 0.1177], ["C", 0.6667, 0.6667, 0.1177], ["C", 0.8333, 0.0, 0.1177], ["C", 0.6667, 0.1667, 0.1177], ["C", 0.8333, 0.5, 0.1177], ["C", 0.0, 0.8333, 0.1177], ["C", 0.0, 0.3333, 0.1177], ["Si", 0.1667, 0.6667, 0.1569], ["Si", 0.3333, 0.0, 0.1569], ["Si", 0.1667, 0.1667, 0.1569], ["Si", 0.3333, 0.5, 0.1569], ["Si", 0.5, 0.8333, 0.1569], ["Si", 0.5, 0.3333, 0.1569], ["Si", 0.6667, 0.6667, 0.1569], ["Si", 0.8333, 0.0, 0.1569], ["Si", 0.6667, 0.1667, 0.1569], ["Si", 0.8333, 0.5, 0.1569], ["Si", 0.0, 0.8333, 0.1569], ["Si", 0.0, 0.3333, 0.1569], ["C", 1.0, 0.5, 0.1698], ["C", 0.1667, 0.8333, 0.1698], ["C", 0.0, 0.0, 0.1698], ["C", 0.1667, 0.3333, 0.1698], ["C", 0.3333, 0.6667, 0.1698], ["C", 0.3333, 0.1667, 0.1698], ["C", 0.5, 0.5, 0.1698], ["C", 0.6667, 0.8333, 0.1698], ["C", 0.5, 1.0, 0.1698], ["C", 0.6667, 0.3333, 0.1698], ["C", 0.8333, 0.6667, 0.1698], ["C", 0.8333, 0.1667, 0.1698], ["Si", 1.0, 0.5, 0.2091], ["Si", 0.1667, 0.8333, 0.2091], ["Si", 0.0, 0.0, 0.2091], ["Si", 0.1667, 0.3333, 0.2091], ["Si", 0.3333, 0.6667, 0.2091], ["Si", 0.3333, 0.1667, 0.2091], ["Si", 0.5, 0.5, 0.2091], ["Si", 0.6667, 0.8333, 0.2091], ["Si", 0.5, 1.0, 0.2091], ["Si", 0.6667, 0.3333, 0.2091], ["Si", 0.8333, 0.6667, 0.2091], ["Si", 0.8333, 0.1667, 0.2091], ["C", 0.1667, 0.6667, 0.2222], ["C", 0.3333, 0.0, 0.2222], ["C", 0.1667, 0.1667, 0.2222], ["C", 0.3333, 0.5, 0.2222], ["C", 0.5, 0.8333, 0.2222], ["C", 0.5, 0.3333, 0.2222], ["C", 0.6667, 0.6667, 0.2222], ["C", 0.8333, 0.0, 0.2222], ["C", 0.6667, 0.1667, 0.2222], ["C", 0.8333, 0.5, 0.2222], ["C", 0.0, 0.8333, 0.2222], ["C", 0.0, 0.3333, 0.2222], ["H", 0.1667, 0.6667, 0.2445], ["H", 0.3333, 0.0, 0.2445], ["H", 0.1667, 0.1667, 0.2445], ["H", 0.3333, 0.5, 0.2445], ["H", 0.5, 0.8333, 0.2445], ["H", 0.5, 0.3333, 0.2445], ["H", 0.6667, 0.6667, 0.2445], ["H", 0.8333, 0.0, 0.2445], ["H", 0.6667, 0.1667, 0.2445], ["H", 0.8333, 0.5, 0.2445], ["H", 0.0, 0.8333, 0.2445], ["H", 0.0, 0.3333, 0.2445], ["O", 0.039, 0.5362, 0.6015], ["O", 0.188, 0.1894, 0.8842], ["P", 0.699, 0.4334, 0.8384], ["B", 0.5969, 0.1418, 0.6644], ["O", 0.2229, 0.7967, 0.8664], ["O", 0.0216, 0.105, 0.6461], ["O", 0.6785, 0.6634, 0.708], ["O", 0.8456, 0.4877, 0.6395], ["B", 0.989, 0.1117, 0.7577], ["O", 0.1536, 0.4503, 0.774], ["O", 0.9728, 0.6148, 0.7887], ["O", 0.854, 0.4575, 0.6878], ["B", 0.9488, 0.6539, 0.8142], ["O", 0.8641, 0.9879, 0.9291], ["B", 0.5001, 0.8858, 0.658], ["O", 0.006, 0.9855, 0.966], ["O", 0.0422, 0.6652, 0.6654], ["O", 0.3315, 0.6296, 0.9666], ["P", 0.7315, 0.4952, 0.621], ["O", 0.3249, 0.6555, 0.8901], ["O", 0.3083, 0.2098, 0.8416], ["O", 0.4644, 0.5036, 0.9667], ["O", 0.1694, 0.7952, 0.6022], ["O", 0.2888, 0.3319, 0.7051], ["O", 0.861, 0.5359, 0.8314], ["B", 0.0743, 0.3269, 0.7911], ["O", 0.2111, 0.4539, 0.859], ["B", 0.1915, 0.0367, 0.6976], ["O", 0.9984, 0.7873, 0.8244], ["O", 0.656, 0.8307, 0.6029], ["O", 0.8256, 0.6747, 0.9683], ["B", 0.1084, 0.9241, 0.8309], ["O", 0.7054, 0.3639, 0.9652], ["O", 0.05, 0.8877, 0.6445], ["O", 0.6217, 0.4922, 0.641], ["O", 0.2898, 0.5121, 0.6772], ["O", 0.681, 0.187, 0.6415], ["O", 0.0816, 0.341, 0.8189], ["B", 0.8237, 0.7453, 0.7107], ["B", 0.6985, 0.8635, 0.63], ["O", 0.7192, 0.3671, 0.7275], ["B", 0.5725, 0.5589, 0.8632], ["O", 0.6277, 0.9122, 0.6468], ["O", 0.9759, 0.3574, 0.7222], ["B", 0.3275, 0.9474, 0.9542], ["O", 0.2181, 0.7122, 0.7734], ["P", 0.0398, 0.8089, 0.6709], ["O", 0.6175, 0.2382, 0.6855], ["B", 0.1945, 0.131, 0.8597], ["O", 0.6071, 0.4538, 0.8161], ["B", 0.3652, 0.2708, 0.7156], ["P", 0.7422, 0.0025, 0.9447], ["O", 0.7989, 0.1598, 0.603], ["B", 0.4841, 0.5719, 0.7729], ["O", 0.1693, 0.8983, 0.6908], ["B", 0.7233, 0.35, 0.6994], ["O", 0.997, 0.9867, 0.6034], ["O", 0.2036, 0.3707, 0.9665], ["B", 0.3409, 0.4764, 0.6997], ["B", 0.2738, 0.7303, 0.8781], ["O", 0.3583, 0.3532, 0.6385], ["O", 0.4994, 0.51, 0.6017], ["B", 0.966, 0.9666, 0.6324], ["O", 0.5371, 0.0374, 0.6036], ["B", 0.9112, 0.5341, 0.6644], ["P", 0.2578, 0.6065, 0.7856], ["B", 0.0032, 0.8817, 0.7526], ["O", 0.4357, 0.4463, 0.7855], ["B", 0.9725, 0.23, 0.7129], ["O", 0.5998, 0.6361, 0.7549], ["O", 0.412, 0.6537, 0.7757], ["B", 0.0327, 0.1293, 0.6733], ["B", 0.169, 0.6657, 0.6044], ["O", 0.0892, 0.8311, 0.7609], ["B", 0.322, 0.528, 0.8793], ["O", 0.1969, 0.849, 0.9664], ["O", 0.4752, 0.5904, 0.8626], ["O", 0.9869, 0.2181, 0.6854], ["O", 0.6409, 0.0088, 0.9256], ["O", 0.025, 0.0101, 0.7636], ["B", 0.1817, 0.4626, 0.833], ["O", 0.9319, 0.8094, 0.9284], ["O", 0.3491, 0.2578, 0.922], ["B", 0.2841, 0.2825, 0.6153], ["O", 0.4562, 0.9807, 0.967], ["O", 0.435, 0.5807, 0.7175], ["B", 0.3208, 0.1434, 0.8178], ["O", 0.0844, 0.0626, 0.6908], ["O", 0.3187, 0.1855, 0.6028], ["O", 0.4147, 0.2186, 0.7975], ["O", 0.0871, 0.9937, 0.8528], ["O", 0.4913, 0.0017, 0.6684], ["O", 0.4927, 0.3544, 0.7282], ["B", 0.9829, 0.4732, 0.7312], ["B", 0.5148, 0.3659, 0.792], ["B", 0.8384, 0.4612, 0.9538], ["O", 0.6757, 0.5301, 0.864], ["O", 0.6743, 0.3612, 0.6018], ["O", 0.3269, 0.4383, 0.9002], ["O", 0.9933, 0.2002, 0.7784], ["B", 0.4802, 0.4907, 0.6317], ["O", 0.8938, 0.7546, 0.6857], ["B", 0.3871, 0.6247, 0.6605], ["O", 0.0161, 0.5962, 0.7402], ["B", 0.287, 0.2954, 0.9013], ["O", 0.9656, 0.4867, 0.9663], ["O", 0.8245, 0.1389, 0.965], ["B", 0.571, 0.6252, 0.7273], ["B", 0.6703, 0.123, 0.6163], ["O", 0.485, 0.6136, 0.6446], ["O", 0.2979, 0.6648, 0.602], ["O", 0.8927, 0.8117, 0.7338], ["O", 0.8192, 0.8691, 0.6397], ["B", 0.9368, 0.9262, 0.9415], ["O", 0.2281, 0.996, 0.8144], ["O", 0.6621, 0.2911, 0.8484], ["B", 0.0709, 0.696, 0.7676], ["O", 0.1901, 0.32, 0.6027], ["O", 0.3353, 0.1731, 0.967], ["O", 0.854, 0.5511, 0.9315], ["B", 0.3333, 0.5007, 0.9635], ["O", 0.3124, 0.125, 0.712], ["B", 0.6051, 0.3581, 0.7434], ["B", 0.8744, 0.6794, 0.9416], ["O", 0.95, 0.1253, 0.7311], ["O", 0.3276, 0.0234, 0.9311], ["O", 0.6786, 0.8662, 0.9656], ["O", 0.3845, 0.752, 0.6624], ["O", 0.6161, 0.3736, 0.7705], ["O", 0.252, 0.5956, 0.8176], ["B", 0.3372, 0.1515, 0.9387], ["O", 0.8114, 0.6341, 0.6031]]}, "definitions": "The barrier for holes is the channel's valence edge less the insulator's, and that for electrons is the insulator's conduction edge less the channel's. By our own rule, the glass's valence edge passes over one filled level for every 20 anions, which in oxides usually puts it 0.2 to 0.7 eV under the highest, and with nitrogen can put it further. Its conduction edge passes over up to as many empty levels that are spread over fewer than ten atoms.", "run_times": ["r²SCAN and HSE06 on the channel's crystal (8 atoms): 8 s on 16 vCPUs (Intel Xeon).", "melt, quench and vibrations of the glass with PET-MAD, 6 runs (130 atoms): 2,866 to 3,003 s each on 4 vCPUs (AMD EPYC).", "r²SCAN relaxation of the glass in the DFT code, with no result: 2,467 s on 16 vCPUs (Intel Xeon).", "r²SCAN relaxation of the glass in the DFT code, 5 runs (130 atoms): 525 to 730 s each on 16 vCPUs (AMD EPYC, Intel Xeon).", "levels of the glass in the DFT code, once with HSE06 and twice with dielectric-dependent PBE0, 5 runs (130 atoms): 299 to 601 s each on 16 vCPUs (AMD EPYC, Intel Xeon).", "melt and quench of the insulator on the channel with PET-MAD, 10 runs (300 atoms): 768 to 2,213 s each on 16 vCPUs (AMD EPYC, Intel Xeon).", "r²SCAN relaxation of the stack in the DFT code, 10 runs (396 atoms): 282 to 508 s each on 16 vCPUs (AMD EPYC, Intel Xeon)."]}